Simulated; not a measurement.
{"formula": "Sc5MgAs6", "space_group": "C2/m", "property": "orbital make-up of the electronic states", "method": {"name": "r²SCAN, with Löwdin's projections of the states", "program": "our DFT code", "known_error": "In our tests on 61 crystals, our DFT code and VASP agreed within 0.05 eV on a centre and 1 point on a share nine times in ten, but another choice of orbitals often changes a share by 10 to 60% of itself, and typically moves a centre by 0.1 eV, or by 0.3 for an early metal's d and 0.7 for a metal's p."}, "notes": ["Our DFT code projects the states on free atoms' orbitals, made orthogonal by Löwdin's method, and our own script averages over energy, so counts and shares are approximate.", "A shell's centre is the mean energy of the middle 80% of its filled states, over all its element's atoms, and its marks are the means around their 10% and 90% points. Its count includes its share of the bonds, so a formally empty shell has one too.", "Energies are from the Fermi level, and states are counted down to −17 eV. A shell may have gaps between its marks, so its centre is a mean and needn't be a level. Weight in a distant band can pull a mark far out, and the centre too.", "Densities of states are of both spins, and are converged to about 5%, except beside narrow peaks and in dips. Those at the Fermi level are averaged over about 0.1 eV, so beside a steep edge they take in its tail.", "The rest of the states lies in shells that aren't named, such as most elements' outer s, or in no orbital, as between the atoms. Most metals' empty p shells aren't projected on, so their neighbours' counts and shares take in part of that weight.", "The d shell of Sc is wide enough to take in part of the neighbours' states, so its weight in the filled states and at the Fermi level can be too high."], "structure": {"cell": {"a": 6.718, "b": 11.649, "c": 6.719, "beta": 109.57}, "sites": [["Sc", "2a", 0, 0, 0], ["Sc", "4g", 0, 0.334, 0], ["Sc", "4h", 0, 0.1671, 0.5], ["Mg", "2d", 0, 0.5, 0.5], ["As", "4i", 0.2472, 0, 0.7523], ["As", "8j", 0.2477, 0.1683, 0.2489]], "relaxed_in": "r²SCAN", "starting_structure": "a calculated one from the Alexandria database"}, "values": {"filled_shells": {"Sc 3d": {"electrons_per_atom": 1.7, "centre_eV": null, "lower_mark_eV": null, "upper_mark_eV": -0.7}, "As 4s": {"electrons_per_atom": 1.6, "centre_eV": -10.14, "lower_mark_eV": -10.8, "upper_mark_eV": -8.9}, "As 4p": {"electrons_per_atom": 4.2, "centre_eV": -2.04, "lower_mark_eV": -3.7, "upper_mark_eV": -0.6}}, "states_at_the_fermi_level_per_eV_per_atom": 0.2, "mean_states_per_eV_per_atom_in_ranges_from_the_fermi_level": {"−1.5 to 0 eV": 0.75, "−0.3 to 0 eV": 0.33, "0 to 0.3 eV": 0.15, "0 to 1.5 eV": 0.14}, "shares_at_the_fermi_level_percent": {"As 4p": 71, "Sc 3d": 26, "As 4s": 1, "the rest": 2}, "states_at_the_fermi_level_per_eV_per_atom_of_its_element": {"Sc 3d": 0.13, "As 4s": 0.003, "As 4p": 0.29}}, "ground_state": {"method": "r²SCAN", "program": "our DFT code", "energy_above_hull_meV_per_atom": 57, "magnetic_order": "none"}, "notes_on_the_results": {"notes": ["Part of Sc 3d lies far down, among the s bands, which pull its lower mark down to −7.1 eV, and can pull its centre too, which comes out at −2.00 eV, so neither is given as a value.", "Within 1.5 eV of the Fermi level the density of states, per eV and atom and averaged over about 0.1 eV, is highest (1.49) at the lower end of that range. Within 1.5 eV of the Fermi level it is lowest (0.077) at +0.50 eV."]}, "run_times": {"this_property": ["Our DFT code, r²SCAN single point with density of states (12 atoms, 294 k-points, 1,584-point k-mesh for the density of states): 63 s on 16 vCPUs (AMD EPYC)."]}}